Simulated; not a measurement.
{"formula": "Y3ScS6", "space_group": "R-3", "property": "refractive index and optical absorption", "method": {"name": "r²SCAN by independent particles, moved to HSE06's gap, without excitons, local fields, phonons or spin–orbit coupling", "program": "dft", "known_error": "In our tests on 54 crystals with direct gaps over 1.2 eV, it missed the refractive index measured below the gap by 3% on average, while Abbe numbers were about a quarter too high, and absorption near the edge was often only half the measured."}, "notes": ["The onsets share the error of HSE06's gap. In our tests on 150 semiconductors to which it gave 1 to 4 eV, HSE06 missed the measured gap by 0.3 eV on average, and was up to about 1 eV too narrow in ionic ones.", "The remaining notes are on the crystal's structure and ground state.", "The gap in r²SCAN is typically 20 to 30% too narrow, by our tests."], "caution": "The crystal's structure or ground state is in some doubt; see the notes after the results.", "structure": {"cell": {"a": 11.283, "c": 13.362}, "sites": [["Y", "18f", 0.0504, 0.2712, 0.2008], ["Sc", "3a", 0, 0, 0], ["Sc", "3b", 0, 0, 0.5], ["S", "18f", 0.0208, 0.2049, 0.398], ["S", "18f", 0.0309, 0.1912, 0.882]], "relaxed_in": "r²SCAN", "starting_structure": "a calculated one from the Alexandria database"}, "values": {"refractive_index_at_long_wavelengths": 2.36, "electronic_permittivity": 5.57, "refractive_index_at_589_nm": 2.49, "refractive_index_at_589_nm_by_polarisation": {"across c": 2.5, "along c": 2.46}, "birefringence_at_long_wavelengths": 0.039, "birefringence_at_589_nm": 0.042, "abbe_number": 14, "onset_of_direct_absorption_at_1_per_μm_eV": 3.62, "onset_above_band_gap_eV": 0.12, "onset_of_direct_absorption_at_10_per_μm_eV": 3.8, "direct_absorption_at_589_nm_per_μm": 0, "efficiency_of_an_ideal_solar_cell_0.5_μm_thick_by_direct_absorption_percent": 0.8}, "ground_state": {"method": "r²SCAN", "program": "dft", "energy_above_hull_meV_per_atom": 19, "magnetic_order": "none"}, "notes_on_the_results": {"notes": ["Every transition is moved up by 0.67 eV, which makes the least direct gap 3.55 eV, as in HSE06. The band gap in HSE06 is 3.50 eV, and without phonons nothing is absorbed between the two.", "The transition across r²SCAN's least direct gap, at Γ, is weak: its Kane energy 2|p|²/m is 0.22 eV, as a mean over polarisations (0.13 across c and 0.39 along c). Several states lie at each end, and the Kane energy is summed over those at one end. The first transition at that point whose mean Kane energy is 1 eV or more lies 0.17 eV higher.", "Some polarisation reaches 1 per μm at 3.56 eV, and at 3.70 eV all of them do, a spread of 0.14 eV. By axis, it is first reached at 3.70 eV across c and 3.56 eV along c.", "Up to 11 eV, the mean ε₂, smoothed by 0.1 eV, has peaks of 7.9 at 5.7 eV and 7.6 at 7.2 eV.", "The remaining notes are on the crystal's structure and ground state.", "Another structure of this formula, one built by analogy with a form of Er₃ScS₆, in space group P2_1/m, lies 7 meV per atom below the crystal."]}, "run_times": {"this_property": ["HSE06 single point with band energies (20 atoms, 3×3×3 k-mesh, bands at 4 k-points): 32 s on 16 vCPUs (AMD EPYC).", "r²SCAN single point with independent-particle optics (20 atoms, 54 k-points, 210 bands, k·p interpolation between the k-points): 2.0 min on 4 vCPUs (AMD EPYC).", "r²SCAN single point with independent-particle optics (20 atoms, 54 k-points, 1 k-point for the optics, 80 empty bands): 30 s on 4 vCPUs (AMD EPYC).", "Together these used 19 vCPU-minutes."]}}